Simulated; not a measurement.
{"formula": "Y12Mn5C15", "space_group": "P-62m", "property": "relaxed structure and formation energy", "method": {"name": "r²SCAN", "program": "dft", "known_error": "On magnetic metals in our tests, it missed measured formation enthalpies by 0.08 eV per atom and volumes by 2% on average. Its competing phases and elements may have used any of our builds. Put on one zero, their energies agreed within 0.13 meV per atom in nine of ten, but about one magnetic run in fifty ended in another state."}, "notes": ["A learned potential took the relaxation's first steps, and DFT finished it. No distortion of lower symmetry was looked for, except any that an order of spins or orbitals brings, so the crystal may be unstable against one.", "The hull is built from a list of measured and predicted phases of these elements, in the same method. Most of those were relaxed by a learned potential and then loosely by DFT, which in a few left the potential's cell as it was.", "In our tests the cohesive energies of 22 transition metals missed by 0.4 eV per atom on average, and a compound carries its elements' errors in proportion.", "The states at the Fermi level are averaged over about 0.1 eV.", "A label such as Y1 counts that element's sites, in the structure's order.", "The formation energy is relative to hcp Y (ferromagnetic in r²SCAN, unlike the real metal; the moments lower that metal by about 40 meV per Y atom), antiferromagnetic δ-Mn (lower in r²SCAN than its usual form) and graphite.", "Our list of phases has no other structure of this formula, so none was compared.", "The relaxed crystal is itself among the listed phases, one from the Materials Project.", "r²SCAN can give a metal moments that are too large, or that the real one lacks, and can choose the wrong order."], "structure": {"cell": {"a": 10.496, "c": 5.066}, "sites": [["Y", "3f", 0.2071, 0, 0], ["Y", "3f", 0.5714, 0, 0], ["Y", "6k", 0.1854, 0.455, 0.5], ["Mn", "2c", "1/3", "2/3", 0], ["Mn", "3g", 0.8462, 0, 0.5], ["C", "3g", 0.205, 0, 0.5], ["C", "3g", 0.5453, 0, 0.5], ["C", "3g", 0.6731, 0, 0.5], ["C", "6j", 0.1976, 0.4784, 0]], "relaxed_in": "r²SCAN", "before_relaxation": {"source": "a calculated one from the Materials Project", "space_group": "P-62m", "cell": {"a": 10.486, "c": 5.063}, "sites": [["Y", "3f", 0.2059, 0, 0], ["Y", "3f", 0.5715, 0, 0], ["Y", "6k", 0.1855, 0.4552, 0.5], ["Mn", "2c", "1/3", "2/3", 0], ["Mn", "3g", 0.8463, 0, 0.5], ["C", "3g", 0.205, 0, 0.5], ["C", "3g", 0.5447, 0, 0.5], ["C", "3g", 0.6732, 0, 0.5], ["C", "6j", 0.1973, 0.4787, 0]]}}, "values": {"formation_energy_eV_per_atom": -0.444, "energy_above_hull_meV_per_atom": 0, "cohesive_energy_eV_per_atom": 6.06, "band_gap_eV": 0.0, "states_at_fermi_level_per_eV_per_atom": 0.32, "unenhanced_sommerfeld_coefficient_mJ_per_K2_per_mol_of_atoms": 0.76, "density_g_per_cm3": 5.23, "volume_Å3_per_atom": 15.11, "magnetic_order": "ferrimagnetic", "kind_of_order_is_decided_in_this_method": true, "net_moment_μB_per_formula_unit": 2.44, "dimensions_of_bonding": 3, "is_polar": false, "nearest_neighbours_Å": {"C–C": 1.34, "Mn–C": 1.77, "Y–C": 2.36}, "neighbours": {"Y1": "4 C (2 at 2.53 and 2 at 2.55 Å), 4 Mn at 3.20 Å and 4 Y at 3.45 Å", "Y2": "8 C at 2.55 to 2.75 Å and 2 Mn at 3.12 Å", "Y3": "6 C at 2.36 to 2.83 Å, 3 Mn (1 at 3.01 and 2 at 3.21 Å) and 5 Y (1 at 3.37, 2 at 3.42 and 2 at 3.45 Å)", "Mn1": "3 C at 1.77 Å and 9 Y (3 at 3.12 and 6 at 3.21 Å)", "Mn2": "3 C (1 at 1.82 and 2 at 1.94 Å), 2 Mn at 2.80 Å and 6 Y (2 at 3.01 and 4 at 3.20 Å)", "C1": "2 Mn at 1.94 Å (92° apart) and 4 Y (2 at 2.36 and 2 at 2.53 Å)", "C2": "1 C at 1.34 Å and 6 Y (4 at 2.55 and 2 at 2.83 Å)", "C3": "1 C at 1.34 Å, 1 Mn at 1.82 Å (C–C–Mn 180°) and 4 Y (2 at 2.45 and 2 at 2.75 Å)", "C4": "1 Mn at 1.77 Å and 5 Y at 2.54 to 2.72 Å"}, "lowest_mixture_of_other_formulas": [{"formula": "Y3C4", "space_group": "P4/mnc", "share_of_atoms": 0.517, "formation_energy_eV_per_atom": -0.475, "structure_is_from": "the Materials Project"}, {"formula": "YMnC", "space_group": "P4_2/mmc", "share_of_atoms": 0.366, "formation_energy_eV_per_atom": -0.337, "structure_is_by_analogy": true}, {"formula": "Y11Mn12C18", "space_group": "I-43m", "share_of_atoms": 0.117, "formation_energy_eV_per_atom": -0.371, "structure_is_by_analogy": true}], "energy_above_that_mixture_meV_per_atom": -32}, "notes_on_the_results": {"notes": ["Through its 4 C, Y1 shares edges with 5 Y, and corners with 4 Y (Y–C–Y 95 to 179°) and 6 Mn. Through its 8 C, Y2 shares faces with 4 Y, edges with 7 Y and 2 Mn, and corners with 6 Y and 2 Mn. Through its 6 C, Y3 shares faces with 2 Y, edges with 6 Y and 1 Mn, and corners with 6 Y (Y–C–Y 79 to 170°) and 3 Mn. Through its 3 C, Mn1 shares edges with 3 Y, and corners with 9 Y. Through its 3 C, Mn2 shares edges with 2 Y, and corners with 8 Y and 2 Mn (Mn–C–Mn 92°)."]}, "run_times": {"relaxation_and_ground_state": ["The learned potential PET-OMat, first guess at the structure, which DFT may not use (32 atoms): 9 s on 4 vCPUs (Intel Xeon).", "r²SCAN single point (32 atoms, 45 k-points, spin-polarised): 65 s on 4 vCPUs (AMD EPYC).", "r²SCAN single point, 22 runs: from 22 s (32 atoms, 128 k-points, light settings) to 4.6 min (64 atoms, 64 k-points, spin-polarised, light settings) on 16 vCPUs, summing to 38 min.", "r²SCAN relaxation, 6 runs: from 26 s (32 atoms, 128 k-points, 6 steps) to 10 min (64 atoms, 4×4×4 k-mesh, spin-polarised, 10 steps) on 16 vCPUs (AMD EPYC), summing to 19 min.", "r²SCAN single point, 3 runs (64 atoms, 4×4×4 k-mesh, spin-polarised, light settings): 1.7 to 4.7 min each on 16 vCPUs (AMD EPYC), summing to 8.2 min.", "r²SCAN relaxation, with its SCF unconverged (32 atoms, 112 k-points, spin-polarised, 5 steps): 9.5 min on 16 vCPUs (AMD EPYC).", "r²SCAN relaxation (32 atoms, 112 k-points, spin-polarised, 12 steps): 38 min on 16 vCPUs (AMD EPYC).", "r²SCAN single point with band energies (32 atoms, 250 k-points, bands at 80 k-points, spin-polarised): 1.7 min on 16 vCPUs (AMD EPYC).", "Together these used 31 vCPU-hours."]}}